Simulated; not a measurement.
{"formula": "Sb2Se3", "space_group": "Pnma", "property": "sound speeds, the Debye temperature, and rough estimates of the thermal conductivity", "method": {"name": "Christoffel's equation for sound, starting from the crystal as relaxed in optB88-vdW", "program": "VASP 6.6.1", "run_in": "optB88-vdW", "by_quantity": ["Debye temperature, longitudinal speed of sound, transverse speed of sound: optB88-vdW, from the elastic constants"], "in_general": "The elastic constants, from strained cells in the ground state's own method, give the speeds and the Debye temperature. Cahill's model gives the conductivity of a glass, and Slack's formula a rough one for the crystal, with no scattering calculated and the anharmonicity guessed from Poisson's ratio. In our test on 51 measured crystals, with r²SCAN's elastic constants, Slack's was typically off by a factor of 2.6, either way. The ground state's own program gives the stresses. Our own scripts fit the elastic constants to them, and apply the published formulas."}, "notes": ["Its strongest bonds join up in one direction at most, so the forces between its chains, molecules, ions or lone atoms set most of its speeds. Vibrations, which are left out, would soften those forces."], "structure": {"cell": {"a": 12.117, "b": 4.047, "c": 11.608}, "sites": [["Sb", "4c", 0.0272, 0.25, 0.1694], ["Sb", "4c", 0.3544, 0.25, 0.9595], ["Se", "4c", 0.0541, 0.25, 0.632], ["Se", "4c", 0.2124, 0.25, 0.3041], ["Se", "4c", 0.3714, 0.25, 0.552]], "relaxed_in": "optB88-vdW", "starting_structure": "a measured one from the Crystallography Open Database"}, "values": {"longitudinal_sound_speed_of_a_polycrystal_in_km/s": 2.68, "shear_sound_speed_of_a_polycrystal_in_km/s": 1.4, "Debye_mean_of_the_sound_speeds_in_km/s": 1.5, "highest_sound_speed_in_any_direction_in_km/s": 3.62, "lowest_sound_speed_in_any_direction_in_km/s": 0.69, "acoustic_impedance_of_a_polycrystal_in_MRayl": 15.0, "Debye_temperature_from_the_elastic_constants_in_K": 146, "least_lattice_thermal_conductivity_at_300_K_by_Cahill's_model_in_W/(m_K)": 0.32, "lattice_thermal_conductivity_at_300_K_by_Slack's_formula_in_W/(m_K)": 0.4}, "notes_on_the_results": {"notes": ["Sound, from the elastic constants by VASP's optB88-vdW: in a polycrystal 2.68 km/s lengthwise and 1.40 in shear, from a bulk modulus of 25.7 GPa, a shear modulus of 10.9 GPa and a density of 5.61 g/cm³. Its acoustic impedance is 15.0 MRayl.", "The three waves' speeds in km/s are 2.18, 1.68 and 0.69 along a; 3.62, 1.95 and 0.69 along b; 2.88, 1.95 and 1.68 along c. Over all directions they range from 0.69 to 3.62.", "Debye temperature: 146 K, from a mean speed of 1.50 km/s, which is over the single crystal's directions and weights the slowest waves most.", "Cahill's model gives 0.32 W/(m K) at 300 K for the conductivity that its lattice would have as a glass, which is roughly the least that it could have.", "Slack's formula gives 0.37 W/(m K) at 300 K, for 20 atoms in the primitive cell and a Grüneisen parameter of 1.86, which is only guessed from Poisson's ratio, 0.31. No scattering of phonons was calculated."]}, "run_times": {"this_calculation": ["The learned potential PET-OMat, finite-difference Hessian to precondition DFT's relaxation, 7 runs (20 atoms): 9 to 12 s each on 4 vCPUs (AMD EPYC), summing to 78 s.", "VASP, optB88-vdW relaxation in a fixed cell for the elastic constants, 7 runs (20 atoms, 90 k-points): from 4.5 min (2 steps) to 27 min (6 steps) on 32 vCPUs, summing to 2.1 h.", "VASP, optB88-vdW single point for the elastic constants (20 atoms, 90 k-points): 2.7 min on 32 vCPUs (AMD EPYC).", "Together these used 70 vCPU-hours."]}}